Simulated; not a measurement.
{"material": "amorphous SiO₂/largely crystalline HfO₂ with an oxide layer of 50% Po and 50% Th", "family": "dipole layers between amorphous silica and largely crystalline hafnia", "design": {"dopant": "Th", "codopant": "Po", "share": 50}, "added_cations_1e14_per_cm2": {"Po": 3.63, "Th": 3.63}, "method": "Learned potentials made this structure. NEP89 quenched the two films, and PET-MAD relaxed them, and then, with every mass set to 25 u, melted the middle of the stack at 5000 K, held it at 3200 K for 4.5 ps, cooled it to 1400 K in 9 ps and then to 100 K, and relaxed it. r²SCAN at 500 eV (PAW, Γ point, dipole correction) then relaxed it for up to 12 steps, towards 0.12 eV/Å. Atoms tagged 0 stayed where the potentials put them, and those tagged 2 moved as one body. The undoped stacks' and crystalline oxides' values were calculated beforehand in the DFT code, with the same PAW files. A threshold shift is the vacuum step of a blank, which is the same stack with a layer of HfO₂, less this stack's.", "check_against_measurements": "This method missed its check: for six elements, differences between mean shifts were 0.32 V off, where 0.25 was allowed and predicting no change gives 0.44. That supports a large change's direction, and not its size. The other quantities are unchecked. No measured shift was compared for Po. No measured shift was compared for Th.", "limits": "There is no silicon channel, gate metal or fixed charge, and the layer was put at the interface by hand. The potentials have no explicit long-range electrostatics. PET-MAD's energies favour large dipoles more than r²SCAN's do, so it probably exaggerates differences between layers. The slab's free faces can set its gap. The melt's height is fixed by an assumed volume for each oxide, which the added thickness mostly repeats.", "note": "This is one small glass. Its step scatters from glass to glass by 0.6 to 1.2 V, depending on the layer, so only the mean of many is a prediction. A state's shares are as the DFT code divides it among the atoms, and another division would give other shares.", "zero_of_the_shifts": "The blank only adds HfO₂ to HfO₂, which should shift nothing, yet its vacuum step lies 0.26 ± 0.05 V from that of the stack with no layer, for an unknown cause. So the zero of these shifts is unsure by about that much, and those from the blank were mostly more negative than the measured ones.", "threshold_shift_of_all_cells_V": {"mean": -0.834, "standard_error": 0.07, "cells": 127, "mean_from_the_stack_with_no_layer": -0.569}, "left_out_of_the_mean_because": "the gap was under 0.2 eV", "r2SCAN": {"vacuum_step_hafnia_less_silica_eV": -2.434, "slab_gap_eV": 0.027, "highest_filled_state_shares": {"O": 0.94, "Si": 0.05, "Hf": 0.0, "Po": 0.01, "Th": 0.0}, "lowest_empty_state_shares": {"O": 0.48, "Si": 0.01, "Hf": 0.0, "Po": 0.48, "Th": 0.02}, "threshold_shift_V": 1.264, "largest_force_left_eV_per_angstrom": 0.52, "dopants": {"Po": {"effective_coordination_number": 3.58, "oxygen_bond_angstrom": 2.069, "share_of_its_oxygens_on_Si": 0.5, "share_of_its_oxygens_on_Hf": 0.36}, "Th": {"effective_coordination_number": 5.88, "oxygen_bond_angstrom": 2.326, "share_of_its_oxygens_on_Si": 0.32, "share_of_its_oxygens_on_Hf": 0.64}}, "Si_O_Si_bridges": 40, "oxygens_on_one_Si": 16, "O_O_bonds": 0}, "structure_from_the_learned_potentials": {"cell_angstrom": [10.5, 10.5, 29.0], "elements": "O O O O O Si Si O O O O O O O Si O O Si O O O Si Si Si Si O O Si O O O Si O Si O O O O O O O Si O O O Si O Si O O Si Si O O Si O Si O O Si Si O O O Si O Si O O Si O Si Hf Hf Hf Hf Hf O O O O Hf O O Hf O Hf Hf Hf O O O O Hf O Hf O O O O O O O O O O O O O O O Hf Hf O Hf O Hf O O O Hf O Hf O O O O Hf O Hf O Hf Hf Hf O O O O O O O O O Hf O O Po Th O O Po O O O O O Th O Po Th Po O O O Th O O O", "tags": "111011110011111000011110100010110000011011011000010000010010110001100001212121212122212122111222111222212211211212212212111122111111212212212211111111111111111111111111", "positions_angstrom": [[5.201, 5.983, 11.375], [2.348, 7.559, 10.152], [2.204, 4.624, 9.771], [6.349, 4.383, 5.503], [6.97, 8.934, 9.098], [0.75, 6.529, 14.181], [5.545, 2.116, 11.44], [7.462, 7.442, 11.188], [3.03, 7.819, 5.856], [0.044, 4.913, 8.234], [10.373, 0.216, 9.808], [1.218, 2.019, 16.745], [8.348, 9.979, 11.296], [8.909, 3.555, 12.459], [4.28, 3.534, 13.974], [4.617, 9.996, 6.024], [5.6, 1.878, 5.51], [1.66, 4.864, 8.29], [2.139, 3.711, 7.258], [7.148, 2.182, 11.154], [0.186, 3.186, 14.349], [8.174, 3.422, 10.958], [2.486, 8.838, 9.201], [7.954, 4.515, 5.768], [6.558, 6.166, 10.589], [3.749, 8.804, 8.204], [10.024, 2.492, 7.189], [2.183, 3.877, 5.637], [4.862, 2.651, 10.079], [4.959, 3.397, 7.583], [5.345, 2.95, 12.844], [9.68, 2.389, 13.371], [3.728, 3.622, 5.207], [8.817, 10.15, 5.904], [9.662, 0.844, 5.172], [1.021, 2.878, 5.042], [1.15, 9.013, 8.202], [8.024, 9.404, 18.076], [6.41, 6.414, 9.0], [2.187, 6.271, 7.695], [1.288, 8.059, 14.531], [3.716, 10.055, 11.657], [5.723, 0.973, 7.982], [9.438, 8.371, 9.562], [2.858, 10.031, 10.304], [6.803, 7.678, 8.054], [1.872, 5.429, 5.228], [10.202, 9.527, 8.686], [5.679, 7.827, 6.885], [4.983, 0.599, 11.672], [5.149, 3.364, 5.955], [10.038, 2.383, 5.561], [9.385, 9.998, 7.405], [8.171, 4.303, 7.383], [5.798, 0.552, 6.4], [3.169, 1.459, 8.346], [9.48, 3.697, 8.131], [8.848, 3.365, 5.021], [10.238, 1.439, 12.132], [4.233, 8.568, 6.69], [8.035, 8.702, 10.321], [9.09, 3.193, 9.646], [7.244, 10.468, 6.02], [8.555, 5.945, 5.251], [9.135, 7.288, 5.97], [4.382, 8.603, 12.043], [4.607, 2.1, 8.529], [8.223, 7.359, 7.329], [0.26, 7.228, 6.148], [1.817, 6.752, 6.183], [8.934, 8.699, 5.169], [9.921, 0.032, 11.354], [0.857, 1.364, 23.542], [9.52, 5.31, 19.063], [3.451, 3.114, 22.458], [2.066, 8.06, 19.863], [8.7, 6.614, 22.434], [3.456, 3.303, 20.276], [2.335, 4.862, 22.162], [3.403, 6.42, 20.37], [7.58, 4.865, 22.15], [5.785, 5.372, 19.958], [4.822, 3.118, 23.931], [7.264, 10.108, 23.968], [6.116, 1.362, 23.554], [4.834, 5.194, 18.226], [3.452, 6.616, 22.455], [2.338, 4.826, 19.496], [8.698, 10.114, 22.433], [2.009, 3.111, 23.979], [8.863, 1.302, 14.248], [9.763, 1.146, 18.458], [1.994, 1.325, 19.309], [6.117, 4.864, 23.551], [10.066, 3.113, 23.909], [0.861, 4.861, 23.544], [6.008, 7.278, 19.769], [3.721, 0.043, 17.865], [8.802, 6.762, 20.382], [4.862, 1.37, 21.972], [4.862, 8.364, 21.971], [7.265, 6.614, 23.965], [2.007, 6.614, 23.971], [3.402, 9.646, 20.268], [7.581, 8.363, 22.147], [10.109, 1.367, 21.953], [8.747, 2.832, 20.293], [2.32, 4.697, 17.526], [10.109, 8.368, 21.955], [7.452, 4.956, 18.885], [0.638, 9.253, 19.115], [6.118, 8.361, 23.549], [0.826, 3.87, 16.176], [7.265, 3.115, 23.967], [0.861, 8.365, 23.542], [7.37, 1.74, 17.465], [3.45, 10.117, 22.454], [4.821, 10.117, 23.926], [7.85, 3.686, 15.141], [2.006, 10.114, 23.975], [9.268, 8.53, 19.466], [0.59, 3.844, 19.642], [7.563, 1.342, 19.456], [3.133, 7.866, 18.207], [10.068, 6.615, 23.909], [4.821, 6.615, 23.931], [8.593, 10.23, 20.393], [7.465, 7.794, 16.904], [4.944, 4.381, 15.248], [1.534, 0.264, 17.567], [6.013, 2.775, 19.539], [4.953, 8.842, 19.078], [8.698, 3.115, 22.434], [4.272, 1.603, 19.309], [2.333, 1.366, 22.159], [10.109, 4.862, 21.957], [1.61, 5.687, 15.313], [2.336, 8.368, 22.161], [4.859, 4.868, 21.972], [9.811, 4.407, 17.269], [10.065, 10.12, 23.908], [7.58, 1.363, 22.156], [0.152, 9.869, 16.402], [0.19, 1.93, 19.968], [0.238, 9.388, 12.191], [9.661, 6.275, 14.638], [4.395, 0.717, 15.901], [8.769, 0.396, 16.258], [3.233, 4.442, 13.216], [4.443, 7.424, 14.699], [1.125, 10.006, 13.988], [7.472, 4.857, 10.862], [7.665, 9.003, 15.392], [9.117, 7.081, 17.94], [7.059, 6.053, 15.92], [0.882, 6.4, 19.526], [2.921, 5.88, 11.441], [5.82, 0.156, 19.467], [5.73, 8.625, 13.678], [3.7, 6.364, 16.426], [7.879, 5.379, 14.123], [3.601, 2.212, 14.708], [2.83, 10.468, 12.973], [1.027, 6.185, 12.674], [6.461, 3.809, 17.072], [2.595, 10.289, 15.722], [5.522, 8.151, 17.242], [4.567, 2.314, 17.377]]}, "structure_after_r2SCAN": {"cell_angstrom": [10.5, 10.5, 29.0], "elements": "O O O O O Si Si O O O O O O O Si O O Si O O O Si Si Si Si O O Si O O O Si O Si O O O O O O O Si O O O Si O Si O O Si Si O O Si O Si O O Si Si O O O Si O Si O O Si O Si Hf Hf Hf Hf Hf O O O O Hf O O Hf O Hf Hf Hf O O O O Hf O Hf O O O O O O O O O O O O O O O Hf Hf O Hf O Hf O O O Hf O Hf O O O O Hf O Hf O Hf Hf Hf O O O O O O O O O Hf O O Po Th O O Po O O O O O Th O Po Th Po O O O Th O O O", "tags": "111011110011111000011110100010110000011011011000010000010010110001100001212121212122212122111222111222212211211212212212111122111111212212212211111111111111111111111111", "positions_angstrom": [[5.427, 6.141, 11.7], [2.32, 7.566, 10.13], [2.2, 4.602, 9.77], [6.349, 4.383, 5.503], [6.969, 8.932, 9.098], [0.57, 6.415, 14.008], [5.451, 2.071, 11.346], [7.526, 7.482, 11.198], [3.03, 7.819, 5.856], [0.044, 4.913, 8.234], [10.371, 0.255, 9.734], [1.139, 1.927, 16.484], [8.344, 10.048, 11.231], [8.836, 3.417, 12.339], [4.064, 3.393, 13.779], [4.617, 9.996, 6.024], [5.6, 1.878, 5.51], [1.66, 4.864, 8.29], [2.139, 3.711, 7.258], [7.044, 2.149, 11.008], [0.082, 3.172, 14.181], [8.099, 3.346, 10.857], [2.475, 8.855, 9.176], [7.954, 4.515, 5.768], [6.654, 6.19, 10.609], [3.749, 8.804, 8.204], [10.024, 2.492, 7.189], [2.183, 3.877, 5.637], [4.715, 2.58, 10.022], [4.959, 3.397, 7.583], [5.279, 2.96, 12.724], [9.686, 2.282, 13.209], [3.728, 3.622, 5.207], [8.817, 10.15, 5.904], [9.662, 0.844, 5.172], [1.021, 2.878, 5.042], [1.15, 9.013, 8.202], [7.712, 9.249, 17.751], [6.344, 6.448, 9.063], [2.187, 6.271, 7.695], [1.129, 7.917, 14.388], [3.729, 9.983, 11.569], [5.723, 0.973, 7.982], [9.451, 8.368, 9.564], [2.798, 10.063, 10.273], [6.803, 7.678, 8.054], [1.872, 5.429, 5.228], [10.202, 9.527, 8.686], [5.679, 7.827, 6.885], [4.94, 0.567, 11.687], [5.149, 3.364, 5.955], [10.038, 2.383, 5.561], [9.385, 9.998, 7.405], [8.171, 4.303, 7.383], [5.798, 0.552, 6.4], [3.144, 1.396, 8.131], [9.48, 3.697, 8.131], [8.848, 3.365, 5.021], [10.385, 1.413, 12.014], [4.233, 8.568, 6.69], [8.061, 8.759, 10.288], [9.083, 3.153, 9.618], [7.244, 10.468, 6.02], [8.555, 5.945, 5.251], [9.135, 7.288, 5.97], [4.508, 8.514, 11.582], [4.528, 2.057, 8.443], [8.223, 7.359, 7.329], [0.26, 7.228, 6.148], [1.817, 6.752, 6.183], [8.934, 8.699, 5.169], [9.948, 0.023, 11.268], [0.492, 1.246, 23.203], [9.214, 5.145, 18.814], [3.086, 2.996, 22.118], [1.714, 7.946, 19.557], [8.334, 6.496, 22.094], [3.122, 3.176, 19.974], [1.97, 4.744, 21.822], [3.063, 6.332, 20.047], [7.215, 4.746, 21.81], [5.519, 5.205, 19.677], [4.457, 3.0, 23.591], [6.899, 9.99, 23.628], [5.751, 1.244, 23.214], [4.627, 5.094, 17.907], [3.087, 6.497, 22.115], [1.987, 4.706, 19.293], [8.332, 9.995, 22.094], [1.643, 2.993, 23.639], [8.876, 1.134, 13.99], [9.565, 0.987, 18.024], [1.669, 1.179, 19.059], [5.752, 4.745, 23.211], [9.701, 2.995, 23.57], [0.496, 4.743, 23.204], [5.715, 7.111, 19.507], [3.46, -0.09, 17.674], [8.437, 6.623, 20.06], [4.496, 1.252, 21.632], [4.497, 8.246, 21.631], [6.9, 6.496, 23.625], [1.642, 6.496, 23.631], [3.06, 9.568, 19.981], [7.216, 8.245, 21.807], [9.744, 1.249, 21.613], [8.42, 2.692, 19.938], [2.086, 4.664, 17.333], [9.744, 8.25, 21.615], [7.163, 4.773, 18.591], [0.308, 9.106, 18.756], [5.753, 8.243, 23.209], [0.663, 3.777, 16.026], [6.9, 2.997, 23.627], [0.495, 8.247, 23.202], [7.001, 1.545, 17.208], [3.085, 9.999, 22.114], [4.456, 9.999, 23.586], [7.666, 3.423, 15.033], [1.641, 9.996, 23.635], [8.947, 8.371, 19.152], [0.276, 3.676, 19.363], [7.174, 1.196, 19.195], [2.816, 7.779, 17.928], [9.702, 6.497, 23.569], [4.456, 6.497, 23.591], [8.335, 10.134, 20.044], [7.162, 7.636, 16.595], [4.619, 4.27, 15.069], [1.223, 0.149, 17.303], [5.663, 2.623, 19.308], [4.635, 8.667, 18.864], [8.333, 2.996, 22.095], [3.914, 1.4, 19.148], [1.968, 1.248, 21.82], [9.744, 4.744, 21.617], [1.477, 5.53, 15.063], [1.971, 8.249, 21.821], [4.494, 4.75, 21.632], [9.589, 4.294, 17.022], [9.7, 10.001, 23.568], [7.215, 1.245, 21.816], [-0.111, 9.823, 15.978], [-0.17, 1.757, 19.633], [0.194, 9.314, 12.043], [9.497, 6.151, 14.484], [4.15, 0.619, 15.763], [8.423, 0.239, 15.964], [3.024, 4.235, 12.933], [4.136, 7.193, 14.164], [1.062, 9.894, 13.849], [7.451, 4.827, 10.828], [7.331, 8.846, 15.076], [8.792, 6.925, 17.639], [6.787, 5.914, 15.548], [0.528, 6.294, 19.273], [2.76, 5.871, 11.4], [5.511, -0.037, 19.257], [5.674, 7.841, 13.087], [3.457, 6.284, 16.189], [7.838, 5.058, 13.962], [3.446, 2.005, 14.425], [2.934, 10.006, 12.989], [0.821, 6.094, 12.481], [6.155, 3.649, 16.827], [2.401, 10.1, 15.576], [5.205, 7.955, 16.981], [4.242, 2.179, 17.155]]}, "run_times": ["melt and quench of 2 cells with the learned potential PET-MAD, 64 runs (168 atoms): 4,283 to 6,099 s each on 4 vCPUs (AMD EPYC).", "r²SCAN relaxation, 128 runs (168 atoms): 510 to 3,477 s each on 16 vCPUs (AMD EPYC, Intel Xeon).", "HSE06 single point, 4 runs (168 atoms): 760 to 1,526 s each on 16 vCPUs (AMD EPYC, Intel Xeon)."]}